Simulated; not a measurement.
{"formula": "Mg2NiRhSb2", "space_group": "Ibam", "property": "electric field gradients and quadrupole couplings", "method": {"name": "r²SCAN", "program": "our DFT code", "known_error": "In our tests on 74 crystals, 83 quadrupole couplings of various elements lay typically 10% from the measured ones, and within 25% four times in five, though small ones can be far off."}, "notes": ["The gradients are for atoms at rest. Vzz is the tensor's principal value of largest size. A coupling is the size of eQVzz/h, for the isotope's tabulated quadrupole moment Q (Stone, IAEA, INDC(NDS)-0833, 2021).", "Spin–orbit coupling is left out, which can move the gradients at and beside Sb. In our tests it moved some heavy elements' by next to nothing, and Bi's in Bi₂Se₃ by over half.", "The gradient at Ni is less sure than the known error says. In our repeats of gradients over 0.3 × 10²¹ V/m² that passed our other checks, our DFT code's and VASP's sizes differed by over a quarter at 17 of 48 sites of Ni and 12 of 44 of Ir, against 4% of all others."], "caution": "Some of these results are doubtful; see the notes after them.", "values": {"sites": {"Mg": {"Vzz_1e21_V_per_m2": -0.67, "asymmetry": 0.21, "isotope": "25Mg", "quadrupole_coupling_size_MHz": 3.24, "highest_NQR_line_MHz": 0.965}, "Ni": {"Vzz_1e21_V_per_m2": 2.31, "asymmetry": 0.52, "isotope": "61Ni", "quadrupole_coupling_size_MHz": 9.05, "highest_NQR_line_MHz": 4.73}, "Rh": {"Vzz_1e21_V_per_m2": -3.4, "asymmetry": 0.7}, "Sb": {"Vzz_1e21_V_per_m2": -14.5, "asymmetry": 0.15, "Vzz_axis": "along b (towards a neighbouring Mg)", "isotope": "121Sb", "quadrupole_coupling_size_MHz": 190, "highest_NQR_line_MHz": 56.9}}}, "structure": {"cell": {"a": 6.086, "b": 12.412, "c": 6.004}, "sites": [["Mg", "8j", 0.2443, 0.3607, 0], ["Ni", "4a", 0, 0, 0.25], ["Rh", "4b", 0.5, 0, 0.25], ["Sb", "8j", 0.2349, 0.1272, 0]], "relaxed_in": "r²SCAN", "starting_structure": "a calculated one from the Alexandria database"}, "ground_state": {"method": "r²SCAN", "program": "our DFT code", "energy_above_hull_meV_per_atom": 56, "magnetic_order": "none"}, "notes_on_the_results": {"notes": ["By Löwdin's projections, Sb's p orbital along the axis of Vzz holds 1.48 electrons, and the two across it 1.33 each on average. These counts move charge from anions to cations, so they compare only between sites with like neighbours, and to about 0.03 electron. In our tests an imbalance of under 0.2 electron followed the gradient poorly.", "At Mg, Ni and Rh, a coarser mesh of k-points may change the gradient by up to a quarter, or by 0.04 × 10²¹ V/m² where it is small."]}, "run_times": {"this_property": ["Our DFT code, r²SCAN single point with electric field gradients, 2 runs (12 atoms): 10 s (432 k-points) and 22 s (864 k-points) on 16 vCPUs (AMD EPYC).", "Our DFT code, r²SCAN single point (12 atoms, 432 k-points): 12 s on 16 vCPUs (AMD EPYC).", "Together these used 12 vCPU-minutes."]}}